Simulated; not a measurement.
{"material": "amorphous Ga₀.₆Al₀.₄O₁.₅ on 4H-SiC", "family": "amorphous insulators on GaN and silicon carbide", "design": {"channel": "4H-SiC", "host": "Ga", "guest": "Al", "share": 0.4, "nitrogen": 0}, "what": "one periodic stack of amorphous Ga₀.₆Al₀.₄O₁.₅ and 4H-SiC(0001), with two interfaces", "formula": "Al18Ga28C120H24O81Si120", "method": "Quenched from the melt with the learned potential PET-MAD, and partly relaxed in r²SCAN with the channel's inner planes held. The barriers use this stack's line-up, HSE06 edges for the channel, and dielectric-dependent PBE0 edges for the vibrating glass. The channel is two mirrored halves, whose backs are capped with hydrogen and face each other across a gap.", "check_against_measurements": {"summary": "Barriers for holes were compared with 18 photoemission values from three groups, mostly of simple oxides on GaN. A change of insulator within one group's values was 0.63 eV off, against 1.03 eV for predicting no change, but among the metal oxides alone it was hardly better than predicting no change. Barriers for electrons failed the same check (1.6 eV off, no better than no change), and oxynitrides, the interface's own dipole and the other properties are unchecked.", "properties": {"barrier for holes": {"bar": "missed, with an error in a change of 0.63 eV, where 0.5 was allowed and predicting no change gives 1.03", "least_change_taken_as_resolved": "0.65 eV"}}, "failed": {"barrier for electrons": "an error in a change of 1.63 eV, against a bar of 0.50 and 1.60 for predicting no change"}}, "known_limit": "Against 12 measured cases on GaN and SiC, ten of this method's conduction edges were within about 0.8 eV, as often high as low. MgO's was about 3 eV too low, and that of an oxide of Al and Ti 1.5 eV too high. So a change in the barrier for electrons between insulators was no better than predicting none.", "caveats": ["By our own rule, a cell is partly crystallised if its cations' strongest Bragg peak is over half a perfect crystal's. Glassy ones have 0.15 to 0.4 of it, and some lie between.", "The hybrid's gaps of these glasses can miss those of real films by about 2 eV either way. Silica's is 9.9 eV against a measured 8.9 (Afanas'ev and Stesmans, 2000), and MgO's barriers on GaN are 2.3 eV for holes and 0.1 for electrons, against a measured 1.2 and 2.8 (Supardan and colleagues, 2019)."], "quench_ps": 13.8, "partly_crystallised": false, "strongest_bragg_peak_of_the_cations": 0.216, "barriers_ev": {"electrons": -0.171, "holes": 2.418}, "r2scan_gap_at_one_k_point_ev": 2.417, "largest_force_left_ev_angstrom": 0.13, "structure_from_learned_potential": {"lattice_angstrom": [[9.228, 5.328, 0.0], [-9.228, 5.328, 0.0], [0.0, 0.0, 44.734]], "sites_fractional": [["Si", 0.9962, 0.4992, 0.6137], ["Si", 0.1654, 0.8337, 0.6129], ["Si", 0.0007, 0.9986, 0.6123], ["Si", 0.1658, 0.3327, 0.6135], ["Si", 0.3335, 0.6699, 0.6133], ["Si", 0.3322, 0.1671, 0.6116], ["Si", 0.4984, 0.5021, 0.6138], ["Si", 0.6653, 0.8315, 0.6138], ["Si", 0.4989, 0.0024, 0.6118], ["Si", 0.6655, 0.3358, 0.6118], ["Si", 0.831, 0.6658, 0.6129], ["Si", 0.8314, 0.1645, 0.6125], ["C", 0.165, 0.6665, 0.5995], ["C", 0.332, 0.0002, 0.5981], ["C", 0.1657, 0.1672, 0.5983], ["C", 0.3311, 0.5007, 0.5995], ["C", 0.5005, 0.8356, 0.5988], ["C", 0.4981, 0.335, 0.5986], ["C", 0.6645, 0.6661, 0.5989], ["C", 0.833, 0.9984, 0.599], ["C", 0.6665, 0.1678, 0.5987], ["C", 0.8322, 0.5003, 0.5977], ["C", 0.9991, 0.8327, 0.5988], ["C", 0.9993, 0.3327, 0.5996], ["Si", 0.1662, 0.6666, 0.5569], ["Si", 0.3329, 0.9998, 0.5562], ["Si", 0.1663, 0.1668, 0.5563], ["Si", 0.3328, 0.5001, 0.5569], ["Si", 0.5002, 0.8337, 0.5566], ["Si", 0.4998, 0.3342, 0.5564], ["Si", 0.666, 0.6663, 0.5567], ["Si", 0.8331, 0.9994, 0.5566], ["Si", 0.6668, 0.1668, 0.5563], ["Si", 0.8331, 0.5001, 0.5562], ["Si", 0.9997, 0.833, 0.5565], ["Si", 0.0001, 0.3334, 0.5569], ["C", 0.1667, 0.5, 0.5424], ["C", 0.3333, 0.8333, 0.5424], ["C", 0.1667, 1.0, 0.5424], ["C", 0.3333, 0.3333, 0.5424], ["C", 0.5, 0.6667, 0.5424], ["C", 0.5, 0.1667, 0.5424], ["C", 0.6667, 0.5, 0.5424], ["C", 0.8333, 0.8333, 0.5424], ["C", 0.6667, 1.0, 0.5424], ["C", 0.8333, 0.3333, 0.5424], ["C", 0.0, 0.6667, 0.5424], ["C", 0.0, 0.1667, 0.5424], ["Si", 0.1667, 0.5, 0.5], ["Si", 0.3333, 0.8333, 0.5], ["Si", 0.1667, 1.0, 0.5], ["Si", 0.3333, 0.3333, 0.5], ["Si", 0.5, 0.6667, 0.5], ["Si", 0.5, 0.1667, 0.5], ["Si", 0.6667, 0.5, 0.5], ["Si", 0.8333, 0.8333, 0.5], ["Si", 0.6667, 1.0, 0.5], ["Si", 0.8333, 0.3333, 0.5], ["Si", 0.0, 0.6667, 0.5], ["Si", 0.0, 0.1667, 0.5], ["C", 0.1667, 0.6667, 0.4859], ["C", 0.3333, 0.0, 0.4859], ["C", 0.1667, 0.1667, 0.4859], ["C", 0.3333, 0.5, 0.4859], ["C", 0.5, 0.8333, 0.4859], ["C", 0.5, 0.3333, 0.4859], ["C", 0.6667, 0.6667, 0.4859], ["C", 0.8333, 0.0, 0.4859], ["C", 0.6667, 0.1667, 0.4859], ["C", 0.8333, 0.5, 0.4859], ["C", 0.0, 0.8333, 0.4859], ["C", 0.0, 0.3333, 0.4859], ["Si", 0.1667, 0.6667, 0.4437], ["Si", 0.3333, 0.0, 0.4437], ["Si", 0.1667, 0.1667, 0.4437], ["Si", 0.3333, 0.5, 0.4437], ["Si", 0.5, 0.8333, 0.4437], ["Si", 0.5, 0.3333, 0.4437], ["Si", 0.6667, 0.6667, 0.4437], ["Si", 0.8333, 0.0, 0.4437], ["Si", 0.6667, 0.1667, 0.4437], ["Si", 0.8333, 0.5, 0.4437], ["Si", 0.0, 0.8333, 0.4437], ["Si", 0.0, 0.3333, 0.4437], ["C", 1.0, 0.5, 0.4298], ["C", 0.1667, 0.8333, 0.4298], ["C", 0.0, 0.0, 0.4298], ["C", 0.1667, 0.3333, 0.4298], ["C", 0.3333, 0.6667, 0.4298], ["C", 0.3333, 0.1667, 0.4298], ["C", 0.5, 0.5, 0.4298], ["C", 0.6667, 0.8333, 0.4298], ["C", 0.5, 1.0, 0.4298], ["C", 0.6667, 0.3333, 0.4298], ["C", 0.8333, 0.6667, 0.4298], ["C", 0.8333, 0.1667, 0.4298], ["Si", 1.0, 0.5, 0.3875], ["Si", 0.1667, 0.8333, 0.3875], ["Si", 0.0, 0.0, 0.3875], ["Si", 0.1667, 0.3333, 0.3875], ["Si", 0.3333, 0.6667, 0.3875], ["Si", 0.3333, 0.1667, 0.3875], ["Si", 0.5, 0.5, 0.3875], ["Si", 0.6667, 0.8333, 0.3875], ["Si", 0.5, 1.0, 0.3875], ["Si", 0.6667, 0.3333, 0.3875], ["Si", 0.8333, 0.6667, 0.3875], ["Si", 0.8333, 0.1667, 0.3875], ["C", 0.1667, 0.6667, 0.3734], ["C", 0.3333, 0.0, 0.3734], ["C", 0.1667, 0.1667, 0.3734], ["C", 0.3333, 0.5, 0.3734], ["C", 0.5, 0.8333, 0.3734], ["C", 0.5, 0.3333, 0.3734], ["C", 0.6667, 0.6667, 0.3734], ["C", 0.8333, 0.0, 0.3734], ["C", 0.6667, 0.1667, 0.3734], ["C", 0.8333, 0.5, 0.3734], ["C", 0.0, 0.8333, 0.3734], ["C", 0.0, 0.3333, 0.3734], ["H", 0.1667, 0.6667, 0.3494], ["H", 0.3333, 0.0, 0.3494], ["H", 0.1667, 0.1667, 0.3494], ["H", 0.3333, 0.5, 0.3494], ["H", 0.5, 0.8333, 0.3494], ["H", 0.5, 0.3333, 0.3494], ["H", 0.6667, 0.6667, 0.3494], ["H", 0.8333, 0.0, 0.3494], ["H", 0.6667, 0.1667, 0.3494], ["H", 0.8333, 0.5, 0.3494], ["H", 0.0, 0.8333, 0.3494], ["H", 0.0, 0.3333, 0.3494], ["Si", 0.0002, 0.5032, 0.0026], ["Si", 0.1686, 0.8334, 0.0002], ["Si", 0.9942, 0.9949, 0.9982], ["Si", 0.1664, 0.3405, 0.0], ["Si", 0.3422, 0.6745, 0.9978], ["Si", 0.3315, 0.1709, 0.9997], ["Si", 0.4942, 0.5004, 0.0007], ["Si", 0.6683, 0.8455, 0.9998], ["Si", 0.5018, 0.0091, 0.0008], ["Si", 0.6655, 0.3402, 0.0003], ["Si", 0.8393, 0.6682, 0.9994], ["Si", 0.8371, 0.173, 0.0012], ["C", 0.1716, 0.6685, 0.0141], ["C", 0.3328, 0.0049, 0.0135], ["C", 0.1633, 0.1686, 0.012], ["C", 0.333, 0.5043, 0.0142], ["C", 0.5011, 0.8406, 0.0143], ["C", 0.4975, 0.3357, 0.0147], ["C", 0.6679, 0.6706, 0.0111], ["C", 0.8352, 0.0047, 0.0145], ["C", 0.6693, 0.1742, 0.0143], ["C", 0.8326, 0.5024, 0.0149], ["C", 0.0009, 0.8337, 0.0141], ["C", 0.002, 0.3375, 0.0149], ["Si", 0.1683, 0.6671, 0.0562], ["Si", 0.3331, 0.0009, 0.0561], ["Si", 0.1659, 0.1668, 0.0555], ["Si", 0.3331, 0.5009, 0.0563], ["Si", 0.4999, 0.8345, 0.0562], ["Si", 0.4993, 0.3334, 0.0566], ["Si", 0.6672, 0.6676, 0.0555], ["Si", 0.8336, 0.0005, 0.0563], ["Si", 0.6672, 0.168, 0.0564], ["Si", 0.833, 0.5005, 0.0568], ["Si", 0.9998, 0.8331, 0.0561], ["Si", 0.0006, 0.3339, 0.0568], ["C", 0.1667, 0.5, 0.0702], ["C", 0.3333, 0.8333, 0.0702], ["C", 0.1667, 1.0, 0.0702], ["C", 0.3333, 0.3333, 0.0702], ["C", 0.5, 0.6667, 0.0702], ["C", 0.5, 0.1667, 0.0702], ["C", 0.6667, 0.5, 0.0702], ["C", 0.8333, 0.8333, 0.0702], ["C", 0.6667, 1.0, 0.0702], ["C", 0.8333, 0.3333, 0.0702], ["C", 0.0, 0.6667, 0.0702], ["C", 0.0, 0.1667, 0.0702], ["Si", 0.1667, 0.5, 0.1126], ["Si", 0.3333, 0.8333, 0.1126], ["Si", 0.1667, 1.0, 0.1126], ["Si", 0.3333, 0.3333, 0.1126], ["Si", 0.5, 0.6667, 0.1126], ["Si", 0.5, 0.1667, 0.1126], ["Si", 0.6667, 0.5, 0.1126], ["Si", 0.8333, 0.8333, 0.1126], ["Si", 0.6667, 1.0, 0.1126], ["Si", 0.8333, 0.3333, 0.1126], ["Si", 0.0, 0.6667, 0.1126], ["Si", 0.0, 0.1667, 0.1126], ["C", 0.1667, 0.6667, 0.1267], ["C", 0.3333, 0.0, 0.1267], ["C", 0.1667, 0.1667, 0.1267], ["C", 0.3333, 0.5, 0.1267], ["C", 0.5, 0.8333, 0.1267], ["C", 0.5, 0.3333, 0.1267], ["C", 0.6667, 0.6667, 0.1267], ["C", 0.8333, 0.0, 0.1267], ["C", 0.6667, 0.1667, 0.1267], ["C", 0.8333, 0.5, 0.1267], ["C", 0.0, 0.8333, 0.1267], ["C", 0.0, 0.3333, 0.1267], ["Si", 0.1667, 0.6667, 0.1689], ["Si", 0.3333, 0.0, 0.1689], ["Si", 0.1667, 0.1667, 0.1689], ["Si", 0.3333, 0.5, 0.1689], ["Si", 0.5, 0.8333, 0.1689], ["Si", 0.5, 0.3333, 0.1689], ["Si", 0.6667, 0.6667, 0.1689], ["Si", 0.8333, 0.0, 0.1689], ["Si", 0.6667, 0.1667, 0.1689], ["Si", 0.8333, 0.5, 0.1689], ["Si", 0.0, 0.8333, 0.1689], ["Si", 0.0, 0.3333, 0.1689], ["C", 1.0, 0.5, 0.1828], ["C", 0.1667, 0.8333, 0.1828], ["C", 0.0, 0.0, 0.1828], ["C", 0.1667, 0.3333, 0.1828], ["C", 0.3333, 0.6667, 0.1828], ["C", 0.3333, 0.1667, 0.1828], ["C", 0.5, 0.5, 0.1828], ["C", 0.6667, 0.8333, 0.1828], ["C", 0.5, 1.0, 0.1828], ["C", 0.6667, 0.3333, 0.1828], ["C", 0.8333, 0.6667, 0.1828], ["C", 0.8333, 0.1667, 0.1828], ["Si", 1.0, 0.5, 0.2251], ["Si", 0.1667, 0.8333, 0.2251], ["Si", 0.0, 0.0, 0.2251], ["Si", 0.1667, 0.3333, 0.2251], ["Si", 0.3333, 0.6667, 0.2251], ["Si", 0.3333, 0.1667, 0.2251], ["Si", 0.5, 0.5, 0.2251], ["Si", 0.6667, 0.8333, 0.2251], ["Si", 0.5, 1.0, 0.2251], ["Si", 0.6667, 0.3333, 0.2251], ["Si", 0.8333, 0.6667, 0.2251], ["Si", 0.8333, 0.1667, 0.2251], ["C", 0.1667, 0.6667, 0.2392], ["C", 0.3333, 0.0, 0.2392], ["C", 0.1667, 0.1667, 0.2392], ["C", 0.3333, 0.5, 0.2392], ["C", 0.5, 0.8333, 0.2392], ["C", 0.5, 0.3333, 0.2392], ["C", 0.6667, 0.6667, 0.2392], ["C", 0.8333, 0.0, 0.2392], ["C", 0.6667, 0.1667, 0.2392], ["C", 0.8333, 0.5, 0.2392], ["C", 0.0, 0.8333, 0.2392], ["C", 0.0, 0.3333, 0.2392], ["H", 0.1667, 0.6667, 0.2632], ["H", 0.3333, 0.0, 0.2632], ["H", 0.1667, 0.1667, 0.2632], ["H", 0.3333, 0.5, 0.2632], ["H", 0.5, 0.8333, 0.2632], ["H", 0.5, 0.3333, 0.2632], ["H", 0.6667, 0.6667, 0.2632], ["H", 0.8333, 0.0, 0.2632], ["H", 0.6667, 0.1667, 0.2632], ["H", 0.8333, 0.5, 0.2632], ["H", 0.0, 0.8333, 0.2632], ["H", 0.0, 0.3333, 0.2632], ["Ga", 0.6528, 0.5222, 0.943], ["O", 0.2921, 0.3229, 0.7549], ["O", 0.1618, 0.1548, 0.6935], ["O", 0.7147, 0.3061, 0.8157], ["O", 0.0195, 0.7989, 0.9151], ["O", 0.3755, 0.0264, 0.9085], ["Ga", 0.5302, 0.6968, 0.6789], ["Ga", 0.9986, 0.1532, 0.6705], ["O", 0.1717, 0.3593, 0.9624], ["Al", 0.5427, 0.365, 0.8788], ["Al", 0.8255, 0.4989, 0.6638], ["O", 0.6621, 0.8688, 0.7701], ["O", 0.2592, 0.4281, 0.8127], ["Ga", 0.8463, 0.3274, 0.7866], ["O", 0.9203, 0.0083, 0.903], ["O", 0.0007, 0.8473, 0.7024], ["O", 0.2687, 0.0767, 0.7566], ["Al", 0.3597, 0.6031, 0.7962], ["Al", 0.1451, 0.65, 0.7782], ["O", 0.8488, 0.1883, 0.9647], ["Ga", 0.0817, 0.3799, 0.8385], ["O", 0.4641, 0.3049, 0.6974], ["Al", 0.0565, 0.4134, 0.9406], ["Ga", 0.1857, 0.9223, 0.8924], ["Ga", 0.6387, 0.7048, 0.7514], ["Ga", 0.1464, 0.2702, 0.7862], ["O", 0.1083, 0.5852, 0.9201], ["Ga", 0.3442, 0.362, 0.6768], ["O", 0.7738, 0.1925, 0.7559], ["O", 0.9462, 0.4349, 0.8538], ["O", 0.0143, 0.0025, 0.6495], ["Al", 0.1694, 0.946, 0.7865], ["O", 0.5951, 0.3397, 0.7554], ["O", 0.3385, 0.1883, 0.9619], ["O", 0.4992, 0.705, 0.8276], ["Al", 0.8361, 0.7027, 0.7122], ["O", 0.1629, 0.3182, 0.6509], ["Ga", 0.4227, 0.5943, 0.8629], ["O", 0.4959, 0.0135, 0.649], ["O", 0.4757, 0.2048, 0.8575], ["O", 0.2571, 0.6978, 0.8106], ["O", 0.1413, 0.112, 0.8092], ["O", 0.6642, 0.8272, 0.65], ["O", 0.5157, 0.0377, 0.9644], ["O", 0.8537, 0.0829, 0.7006], ["O", 0.6635, 0.7025, 0.7101], ["O", 0.5925, 0.9273, 0.9141], ["Ga", 0.6778, 0.0436, 0.6806], ["Ga", 0.2254, 0.5448, 0.7195], ["Al", 0.0342, 0.6791, 0.9428], ["O", 0.3667, 0.528, 0.6987], ["Ga", 0.4886, 0.1745, 0.9386], ["O", 0.5117, 0.5791, 0.7807], ["Ga", 0.1699, 0.1497, 0.7338], ["O", 0.0496, 0.3836, 0.717], ["Al", 0.3008, 0.8407, 0.8362], ["O", 0.6338, 0.1855, 0.6968], ["O", 0.732, 0.4324, 0.8772], ["O", 0.1596, 0.8047, 0.7614], ["O", 0.9933, 0.5009, 0.9658], ["O", 0.2366, 0.7189, 0.7078], ["O", 0.3068, 0.9838, 0.8143], ["O", 0.3069, 0.9875, 0.6944], ["O", 0.6688, 0.8764, 0.9639], ["Al", 0.5401, 0.0282, 0.8904], ["O", 0.4645, 0.9424, 0.8551], ["O", 0.1651, 0.8168, 0.9647], ["Ga", 0.6682, 0.8787, 0.8147], ["O", 0.2561, 0.5887, 0.7615], ["O", 0.8301, 0.6536, 0.6489], ["O", 0.8319, 0.152, 0.6494], ["O", 0.4323, 0.2929, 0.8053], ["Al", 0.2237, 0.6408, 0.8897], ["O", 0.4026, 0.6635, 0.8999], ["Ga", 0.8798, 0.6672, 0.788], ["O", 0.4759, 0.4853, 0.9633], ["Ga", 0.4714, 0.1589, 0.6739], ["O", 0.8062, 0.6882, 0.7531], ["O", 0.5213, 0.8661, 0.6927], ["O", 0.4882, 0.5067, 0.6505], ["Ga", 0.5458, 0.4881, 0.8139], ["O", 0.9621, 0.2995, 0.91], ["O", 0.9754, 0.9696, 0.9629], ["Al", 0.0397, 0.1886, 0.8964], ["O", 0.3427, 0.6849, 0.6496], ["O", 0.6846, 0.6966, 0.9252], ["O", 0.5029, 0.4795, 0.8565], ["O", 0.0157, 0.8243, 0.8064], ["O", 0.6496, 0.3541, 0.9636], ["O", 0.0387, 0.2038, 0.8567], ["Ga", 0.3098, 0.1434, 0.8338], ["O", 0.7057, 0.1406, 0.8673], ["Al", 0.0084, 0.034, 0.8404], ["Ga", 0.593, 0.1268, 0.8346], ["Ga", 0.6392, 0.3464, 0.7169], ["O", 0.4672, 0.9762, 0.7495], ["O", 0.3318, 0.1678, 0.6484], ["O", 0.9532, 0.5339, 0.7834], ["Ga", 0.9258, 0.2103, 0.7323], ["O", 0.2004, 0.7744, 0.8707], ["O", 0.6533, 0.1927, 0.9176], ["O", 0.0159, 0.1335, 0.7557], ["Ga", 0.2982, 0.8904, 0.7312], ["O", 0.9758, 0.4938, 0.6497], ["O", 0.6667, 0.3431, 0.6484], ["O", 0.3701, 0.6795, 0.962], ["O", 0.5018, 0.3624, 0.9175], ["O", 0.1534, 0.0256, 0.8624], ["O", 0.8504, 0.6478, 0.9618], ["Ga", 0.3362, 0.8274, 0.6734], ["O", 0.747, 0.5668, 0.819], ["O", 0.2228, 0.5205, 0.8631], ["O", 0.2158, 0.2832, 0.9101], ["O", 0.8296, 0.9181, 0.8326], ["O", 0.174, 0.8465, 0.6497], ["O", 0.6236, 0.0231, 0.8053], ["Al", 0.8035, 0.4592, 0.84], ["Ga", 0.5281, 0.7482, 0.9334], ["Al", 0.1302, 0.9581, 0.6762], ["O", 0.994, 0.302, 0.8008], ["Al", 0.6227, 0.0146, 0.7656], ["O", 0.7961, 0.5188, 0.7022], ["Ga", 0.8874, 0.8647, 0.9281], ["Al", 0.3243, 0.332, 0.9407], ["Ga", 0.6888, 0.0604, 0.9436], ["Ga", 0.8183, 0.3094, 0.8872], ["Al", 0.4165, 0.264, 0.7662]]}, "structure_after_r2scan": {"lattice_angstrom": [[9.228, 5.328, 0.0], [-9.228, 5.328, 0.0], [0.0, 0.0, 44.734]], "sites_fractional": [["Si", 0.9969, 0.4966, 0.6134], ["Si", 0.1656, 0.8308, 0.6125], ["Si", 0.0008, 0.9958, 0.612], ["Si", 0.1658, 0.33, 0.6132], ["Si", 0.3336, 0.6668, 0.613], ["Si", 0.3324, 0.1644, 0.6114], ["Si", 0.4989, 0.4992, 0.6133], ["Si", 0.6659, 0.8291, 0.6135], ["Si", 0.4989, 0.9993, 0.6115], ["Si", 0.6654, 0.3326, 0.6115], ["Si", 0.8314, 0.6634, 0.6127], ["Si", 0.8314, 0.1618, 0.6122], ["C", 0.1653, 0.6638, 0.5994], ["C", 0.332, 0.9976, 0.598], ["C", 0.1659, 0.1646, 0.5983], ["C", 0.3314, 0.4981, 0.5995], ["C", 0.5007, 0.8328, 0.5987], ["C", 0.4984, 0.3322, 0.5985], ["C", 0.6652, 0.6638, 0.5989], ["C", 0.8333, 0.9961, 0.599], ["C", 0.6665, 0.1651, 0.5987], ["C", 0.8324, 0.4979, 0.5977], ["C", 0.9992, 0.83, 0.5988], ["C", 0.9992, 0.3302, 0.5996], ["Si", 0.1662, 0.6663, 0.5568], ["Si", 0.3329, 0.9996, 0.5561], ["Si", 0.1664, 0.1667, 0.5563], ["Si", 0.3327, 0.4998, 0.5568], ["Si", 0.5002, 0.8335, 0.5566], ["Si", 0.4998, 0.334, 0.5564], ["Si", 0.6661, 0.6661, 0.5567], ["Si", 0.8331, 0.9991, 0.5566], ["Si", 0.6668, 0.1666, 0.5563], ["Si", 0.8331, 0.4999, 0.5562], ["Si", 0.9997, 0.8328, 0.5565], ["Si", 0.0001, 0.3332, 0.5568], ["C", 0.1667, 0.5, 0.5424], ["C", 0.3333, 0.8333, 0.5424], ["C", 0.1667, 1.0, 0.5424], ["C", 0.3333, 0.3333, 0.5424], ["C", 0.5, 0.6667, 0.5424], ["C", 0.5, 0.1667, 0.5424], ["C", 0.6667, 0.5, 0.5424], ["C", 0.8333, 0.8333, 0.5424], ["C", 0.6667, 1.0, 0.5424], ["C", 0.8333, 0.3333, 0.5424], ["C", 0.0, 0.6667, 0.5424], ["C", 0.0, 0.1667, 0.5424], ["Si", 0.1667, 0.5, 0.5], ["Si", 0.3333, 0.8333, 0.5], ["Si", 0.1667, 1.0, 0.5], ["Si", 0.3333, 0.3333, 0.5], ["Si", 0.5, 0.6667, 0.5], ["Si", 0.5, 0.1667, 0.5], ["Si", 0.6667, 0.5, 0.5], ["Si", 0.8333, 0.8333, 0.5], ["Si", 0.6667, 1.0, 0.5], ["Si", 0.8333, 0.3333, 0.5], ["Si", 0.0, 0.6667, 0.5], ["Si", 0.0, 0.1667, 0.5], ["C", 0.1667, 0.6667, 0.4859], ["C", 0.3333, 0.0, 0.4859], ["C", 0.1667, 0.1667, 0.4859], ["C", 0.3333, 0.5, 0.4859], ["C", 0.5, 0.8333, 0.4859], ["C", 0.5, 0.3333, 0.4859], ["C", 0.6667, 0.6667, 0.4859], ["C", 0.8333, 0.0, 0.4859], ["C", 0.6667, 0.1667, 0.4859], ["C", 0.8333, 0.5, 0.4859], ["C", 0.0, 0.8333, 0.4859], ["C", 0.0, 0.3333, 0.4859], ["Si", 0.1667, 0.6667, 0.4437], ["Si", 0.3333, 0.0, 0.4437], ["Si", 0.1667, 0.1667, 0.4437], ["Si", 0.3333, 0.5, 0.4437], ["Si", 0.5, 0.8333, 0.4437], ["Si", 0.5, 0.3333, 0.4437], ["Si", 0.6667, 0.6667, 0.4437], ["Si", 0.8333, 0.0, 0.4437], ["Si", 0.6667, 0.1667, 0.4437], ["Si", 0.8333, 0.5, 0.4437], ["Si", 0.0, 0.8333, 0.4437], ["Si", 0.0, 0.3333, 0.4437], ["C", 1.0, 0.5, 0.4298], ["C", 0.1667, 0.8333, 0.4298], ["C", 0.0, 0.0, 0.4298], ["C", 0.1667, 0.3333, 0.4298], ["C", 0.3333, 0.6667, 0.4298], ["C", 0.3333, 0.1667, 0.4298], ["C", 0.5, 0.5, 0.4298], ["C", 0.6667, 0.8333, 0.4298], ["C", 0.5, 1.0, 0.4298], ["C", 0.6667, 0.3333, 0.4298], ["C", 0.8333, 0.6667, 0.4298], ["C", 0.8333, 0.1667, 0.4298], ["Si", 1.0, 0.5, 0.3875], ["Si", 0.1667, 0.8333, 0.3875], ["Si", 0.0, 0.0, 0.3875], ["Si", 0.1667, 0.3333, 0.3875], ["Si", 0.3333, 0.6667, 0.3875], ["Si", 0.3333, 0.1667, 0.3875], ["Si", 0.5, 0.5, 0.3875], ["Si", 0.6667, 0.8333, 0.3875], ["Si", 0.5, 1.0, 0.3875], ["Si", 0.6667, 0.3333, 0.3875], ["Si", 0.8333, 0.6667, 0.3875], ["Si", 0.8333, 0.1667, 0.3875], ["C", 0.1667, 0.6667, 0.3734], ["C", 0.3333, 0.0, 0.3734], ["C", 0.1667, 0.1667, 0.3734], ["C", 0.3333, 0.5, 0.3734], ["C", 0.5, 0.8333, 0.3734], ["C", 0.5, 0.3333, 0.3734], ["C", 0.6667, 0.6667, 0.3734], ["C", 0.8333, 0.0, 0.3734], ["C", 0.6667, 0.1667, 0.3734], ["C", 0.8333, 0.5, 0.3734], ["C", 0.0, 0.8333, 0.3734], ["C", 0.0, 0.3333, 0.3734], ["H", 0.1667, 0.6667, 0.3494], ["H", 0.3333, 0.0, 0.3494], ["H", 0.1667, 0.1667, 0.3494], ["H", 0.3333, 0.5, 0.3494], ["H", 0.5, 0.8333, 0.3494], ["H", 0.5, 0.3333, 0.3494], ["H", 0.6667, 0.6667, 0.3494], ["H", 0.8333, 0.0, 0.3494], ["H", 0.6667, 0.1667, 0.3494], ["H", 0.8333, 0.5, 0.3494], ["H", 0.0, 0.8333, 0.3494], ["H", 0.0, 0.3333, 0.3494], ["Si", 0.9995, 0.5001, 0.0023], ["Si", 0.1681, 0.8305, 0.9997], ["Si", 0.9946, 0.9927, 0.9979], ["Si", 0.1665, 0.3375, 0.0001], ["Si", 0.3418, 0.6713, 0.9977], ["Si", 0.3319, 0.1676, 0.9997], ["Si", 0.4944, 0.4976, 0.0007], ["Si", 0.6685, 0.8422, 0.9998], ["Si", 0.5018, 0.0055, 0.0007], ["Si", 0.6657, 0.3369, 0.0002], ["Si", 0.8393, 0.6658, 0.9993], ["Si", 0.837, 0.1702, 0.0009], ["C", 0.1708, 0.6658, 0.0138], ["C", 0.3325, 0.0013, 0.0132], ["C", 0.1637, 0.1659, 0.0119], ["C", 0.3332, 0.5017, 0.0142], ["C", 0.5011, 0.8375, 0.0141], ["C", 0.4979, 0.3331, 0.0145], ["C", 0.6679, 0.6679, 0.011], ["C", 0.8356, 0.0023, 0.0143], ["C", 0.6692, 0.171, 0.0142], ["C", 0.8325, 0.5, 0.0148], ["C", 0.0013, 0.8319, 0.0138], ["C", 0.0017, 0.3349, 0.0147], ["Si", 0.1683, 0.6668, 0.056], ["Si", 0.333, 0.0005, 0.0559], ["Si", 0.1658, 0.1665, 0.0554], ["Si", 0.3329, 0.5006, 0.0562], ["Si", 0.4997, 0.8343, 0.0561], ["Si", 0.4993, 0.3331, 0.0564], ["Si", 0.6672, 0.6673, 0.0554], ["Si", 0.8337, 0.0005, 0.0561], ["Si", 0.6672, 0.1678, 0.0563], ["Si", 0.8329, 0.5002, 0.0566], ["Si", 0.9998, 0.8329, 0.0559], ["Si", 0.0006, 0.3336, 0.0567], ["C", 0.1667, 0.5, 0.0702], ["C", 0.3333, 0.8333, 0.0702], ["C", 0.1667, 1.0, 0.0702], ["C", 0.3333, 0.3333, 0.0702], ["C", 0.5, 0.6667, 0.0702], ["C", 0.5, 0.1667, 0.0702], ["C", 0.6667, 0.5, 0.0702], ["C", 0.8333, 0.8333, 0.0702], ["C", 0.6667, 1.0, 0.0702], ["C", 0.8333, 0.3333, 0.0702], ["C", 0.0, 0.6667, 0.0702], ["C", 0.0, 0.1667, 0.0702], ["Si", 0.1667, 0.5, 0.1126], ["Si", 0.3333, 0.8333, 0.1126], ["Si", 0.1667, 1.0, 0.1126], ["Si", 0.3333, 0.3333, 0.1126], ["Si", 0.5, 0.6667, 0.1126], ["Si", 0.5, 0.1667, 0.1126], ["Si", 0.6667, 0.5, 0.1126], ["Si", 0.8333, 0.8333, 0.1126], ["Si", 0.6667, 1.0, 0.1126], ["Si", 0.8333, 0.3333, 0.1126], ["Si", 0.0, 0.6667, 0.1126], ["Si", 0.0, 0.1667, 0.1126], ["C", 0.1667, 0.6667, 0.1267], ["C", 0.3333, 0.0, 0.1267], ["C", 0.1667, 0.1667, 0.1267], ["C", 0.3333, 0.5, 0.1267], ["C", 0.5, 0.8333, 0.1267], ["C", 0.5, 0.3333, 0.1267], ["C", 0.6667, 0.6667, 0.1267], ["C", 0.8333, 0.0, 0.1267], ["C", 0.6667, 0.1667, 0.1267], ["C", 0.8333, 0.5, 0.1267], ["C", 0.0, 0.8333, 0.1267], ["C", 0.0, 0.3333, 0.1267], ["Si", 0.1667, 0.6667, 0.1689], ["Si", 0.3333, 0.0, 0.1689], ["Si", 0.1667, 0.1667, 0.1689], ["Si", 0.3333, 0.5, 0.1689], ["Si", 0.5, 0.8333, 0.1689], ["Si", 0.5, 0.3333, 0.1689], ["Si", 0.6667, 0.6667, 0.1689], ["Si", 0.8333, 0.0, 0.1689], ["Si", 0.6667, 0.1667, 0.1689], ["Si", 0.8333, 0.5, 0.1689], ["Si", 0.0, 0.8333, 0.1689], ["Si", 0.0, 0.3333, 0.1689], ["C", 1.0, 0.5, 0.1828], ["C", 0.1667, 0.8333, 0.1828], ["C", 0.0, 0.0, 0.1828], ["C", 0.1667, 0.3333, 0.1828], ["C", 0.3333, 0.6667, 0.1828], ["C", 0.3333, 0.1667, 0.1828], ["C", 0.5, 0.5, 0.1828], ["C", 0.6667, 0.8333, 0.1828], ["C", 0.5, 1.0, 0.1828], ["C", 0.6667, 0.3333, 0.1828], ["C", 0.8333, 0.6667, 0.1828], ["C", 0.8333, 0.1667, 0.1828], ["Si", 1.0, 0.5, 0.2251], ["Si", 0.1667, 0.8333, 0.2251], ["Si", 0.0, 0.0, 0.2251], ["Si", 0.1667, 0.3333, 0.2251], ["Si", 0.3333, 0.6667, 0.2251], ["Si", 0.3333, 0.1667, 0.2251], ["Si", 0.5, 0.5, 0.2251], ["Si", 0.6667, 0.8333, 0.2251], ["Si", 0.5, 1.0, 0.2251], ["Si", 0.6667, 0.3333, 0.2251], ["Si", 0.8333, 0.6667, 0.2251], ["Si", 0.8333, 0.1667, 0.2251], ["C", 0.1667, 0.6667, 0.2392], ["C", 0.3333, 0.0, 0.2392], ["C", 0.1667, 0.1667, 0.2392], ["C", 0.3333, 0.5, 0.2392], ["C", 0.5, 0.8333, 0.2392], ["C", 0.5, 0.3333, 0.2392], ["C", 0.6667, 0.6667, 0.2392], ["C", 0.8333, 0.0, 0.2392], ["C", 0.6667, 0.1667, 0.2392], ["C", 0.8333, 0.5, 0.2392], ["C", 0.0, 0.8333, 0.2392], ["C", 0.0, 0.3333, 0.2392], ["H", 0.1667, 0.6667, 0.2632], ["H", 0.3333, 0.0, 0.2632], ["H", 0.1667, 0.1667, 0.2632], ["H", 0.3333, 0.5, 0.2632], ["H", 0.5, 0.8333, 0.2632], ["H", 0.5, 0.3333, 0.2632], ["H", 0.6667, 0.6667, 0.2632], ["H", 0.8333, 0.0, 0.2632], ["H", 0.6667, 0.1667, 0.2632], ["H", 0.8333, 0.5, 0.2632], ["H", 0.0, 0.8333, 0.2632], ["H", 0.0, 0.3333, 0.2632], ["Ga", 0.6522, 0.5159, 0.9431], ["O", 0.2918, 0.3125, 0.7548], ["O", 0.1612, 0.1486, 0.6933], ["O", 0.7176, 0.2958, 0.8158], ["O", 0.018, 0.7898, 0.9147], ["O", 0.3766, 0.02, 0.9083], ["Ga", 0.5319, 0.691, 0.678], ["Ga", 0.9985, 0.1479, 0.6699], ["O", 0.1721, 0.3546, 0.9624], ["Al", 0.5424, 0.3552, 0.8787], ["Al", 0.8263, 0.4943, 0.6631], ["O", 0.6627, 0.8569, 0.7702], ["O", 0.2612, 0.4185, 0.8124], ["Ga", 0.8481, 0.3174, 0.7865], ["O", 0.9235, 0.9995, 0.9025], ["O", 0.0023, 0.8414, 0.7023], ["O", 0.2689, 0.0673, 0.7565], ["Al", 0.3618, 0.5931, 0.7959], ["Al", 0.1479, 0.6408, 0.7777], ["O", 0.8482, 0.1843, 0.9643], ["Ga", 0.0845, 0.3712, 0.8385], ["O", 0.4634, 0.2986, 0.6972], ["Al", 0.055, 0.4061, 0.9408], ["Ga", 0.1861, 0.9129, 0.8925], ["Ga", 0.6394, 0.6942, 0.7508], ["Ga", 0.1474, 0.2598, 0.7862], ["O", 0.1065, 0.5769, 0.9198], ["Ga", 0.3451, 0.3559, 0.6758], ["O", 0.7755, 0.1812, 0.7561], ["O", 0.9475, 0.4244, 0.8536], ["O", 0.0145, 0.9976, 0.6493], ["Al", 0.1706, 0.9358, 0.7863], ["O", 0.5958, 0.3323, 0.7548], ["O", 0.3386, 0.1826, 0.9619], ["O", 0.5005, 0.6937, 0.8274], ["Al", 0.8373, 0.6958, 0.7115], ["O", 0.163, 0.314, 0.6507], ["Ga", 0.4244, 0.5858, 0.863], ["O", 0.4957, 0.008, 0.6489], ["O", 0.478, 0.1963, 0.8571], ["O", 0.2595, 0.6887, 0.8102], ["O", 0.1424, 0.1013, 0.8091], ["O", 0.6655, 0.8242, 0.6498], ["O", 0.5154, 0.0314, 0.9642], ["O", 0.8536, 0.0752, 0.7002], ["O", 0.6643, 0.6948, 0.7095], ["O", 0.5933, 0.9197, 0.9141], ["Ga", 0.6778, 0.0366, 0.6798], ["Ga", 0.2282, 0.5377, 0.7189], ["Al", 0.0338, 0.6725, 0.9428], ["O", 0.3694, 0.5216, 0.6981], ["Ga", 0.4889, 0.1682, 0.9388], ["O", 0.5132, 0.5681, 0.7803], ["Ga", 0.1701, 0.1401, 0.7334], ["O", 0.0524, 0.3752, 0.7174], ["Al", 0.3026, 0.8309, 0.8361], ["O", 0.6327, 0.177, 0.6965], ["O", 0.7313, 0.4212, 0.8769], ["O", 0.1623, 0.7956, 0.7612], ["O", 0.9914, 0.4944, 0.9655], ["O", 0.2391, 0.7119, 0.7075], ["O", 0.3081, 0.9735, 0.8141], ["O", 0.3074, 0.9814, 0.6944], ["O", 0.6696, 0.8703, 0.9637], ["Al", 0.5408, 0.0198, 0.8905], ["O", 0.4658, 0.933, 0.8551], ["O", 0.1646, 0.8121, 0.9642], ["Ga", 0.6697, 0.8678, 0.8148], ["O", 0.2601, 0.5809, 0.7611], ["O", 0.8304, 0.6494, 0.6488], ["O", 0.8316, 0.1474, 0.6492], ["O", 0.4328, 0.2823, 0.8049], ["Al", 0.2246, 0.6321, 0.8899], ["O", 0.4036, 0.6549, 0.9], ["Ga", 0.8809, 0.6556, 0.7873], ["O", 0.4763, 0.4803, 0.9632], ["Ga", 0.4712, 0.153, 0.6734], ["O", 0.8078, 0.6794, 0.7525], ["O", 0.5216, 0.859, 0.6922], ["O", 0.4901, 0.501, 0.6502], ["Ga", 0.5463, 0.4772, 0.8136], ["O", 0.9641, 0.2918, 0.9099], ["O", 0.9761, 0.9654, 0.9625], ["Al", 0.0416, 0.1806, 0.8965], ["O", 0.3428, 0.6793, 0.6495], ["O", 0.6846, 0.6899, 0.9249], ["O", 0.5015, 0.4681, 0.8561], ["O", 0.0167, 0.8121, 0.8059], ["O", 0.6504, 0.3489, 0.9633], ["O", 0.0416, 0.1951, 0.8567], ["Ga", 0.3112, 0.1331, 0.8336], ["O", 0.7071, 0.1314, 0.8673], ["Al", 0.0107, 0.0247, 0.8405], ["Ga", 0.5951, 0.1165, 0.8346], ["Ga", 0.639, 0.3388, 0.7162], ["O", 0.4686, 0.9661, 0.7498], ["O", 0.3317, 0.1627, 0.6483], ["O", 0.9558, 0.5236, 0.7826], ["Ga", 0.927, 0.2006, 0.7321], ["O", 0.2019, 0.7656, 0.8706], ["O", 0.6529, 0.1849, 0.9174], ["O", 0.0172, 0.1243, 0.7555], ["Ga", 0.3005, 0.8833, 0.7308], ["O", 0.9772, 0.4905, 0.6494], ["O", 0.6668, 0.3389, 0.6482], ["O", 0.3699, 0.6751, 0.9619], ["O", 0.5016, 0.3552, 0.9174], ["O", 0.1558, 0.016, 0.8623], ["O", 0.8503, 0.644, 0.9616], ["Ga", 0.3363, 0.8215, 0.6728], ["O", 0.7476, 0.5544, 0.8182], ["O", 0.2248, 0.5131, 0.863], ["O", 0.2176, 0.2763, 0.91], ["O", 0.832, 0.9084, 0.8325], ["O", 0.1743, 0.8413, 0.6494], ["O", 0.6255, 0.0125, 0.8054], ["Al", 0.8051, 0.4493, 0.8399], ["Ga", 0.5283, 0.7413, 0.9337], ["Al", 0.1306, 0.9524, 0.6757], ["O", 0.9961, 0.2935, 0.8009], ["Al", 0.6241, 0.0032, 0.7658], ["O", 0.7965, 0.5118, 0.7017], ["Ga", 0.8876, 0.8572, 0.9283], ["Al", 0.325, 0.3264, 0.941], ["Ga", 0.6883, 0.0533, 0.9438], ["Ga", 0.8193, 0.3, 0.8873], ["Al", 0.4174, 0.255, 0.7656]]}, "definitions": "The barrier for holes is the channel's valence edge less the insulator's, and that for electrons is the insulator's conduction edge less the channel's. By our own rule, the glass's valence edge passes over one filled level for every 20 anions, which in oxides usually puts it 0.2 to 0.7 eV under the highest, and with nitrogen can put it further. Its conduction edge passes over up to as many empty levels that are spread over fewer than ten atoms.", "run_times": ["r²SCAN and HSE06 on the channel's crystal (8 atoms): 8 s on 16 vCPUs (Intel Xeon).", "melt, quench and vibrations of the glass with PET-MAD, 6 runs (125 atoms): 1,431 to 3,516 s each on 4 vCPUs (AMD EPYC, Intel Xeon).", "r²SCAN relaxation of the glass in the DFT code, 6 runs (125 atoms): 185 to 654 s each on 16 vCPUs (AMD EPYC, Intel Xeon).", "levels of the glass in the DFT code, once with HSE06 and twice with dielectric-dependent PBE0, 6 runs (125 atoms): 289 to 630 s each on 16 vCPUs (AMD EPYC, Intel Xeon).", "melt and quench of the insulator on the channel with PET-MAD, 10 runs (295 atoms): 761 to 2,225 s each on 16 vCPUs (AMD EPYC, Intel Xeon).", "r²SCAN relaxation of the stack in the DFT code, 10 runs (391 atoms): 231 to 528 s each on 16 vCPUs (Intel Xeon)."]}